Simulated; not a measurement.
{"formula": "YPo", "space_group": "Fm-3m", "property": "phonon-limited electrical resistivity", "method": {"name": "An attempt at harmonic phonons and their coupling to the electrons by linear response in r²SCAN, without spin–orbit coupling", "program": "dft", "known_error": "In our tests, several metals that have been made had an imaginary phonon in PBEsol, and of the 48 that didn't, three had one in r²SCAN."}, "notes": ["The second relaxation and the linear response have no dispersion forces.", "The remaining notes are on the crystal's structure and ground state.", "A real form can lie above another if it is made at high pressure or temperature. DFT can also misrank two forms, as r²SCAN puts rutile above anatase, and hcp Co above bcc.", "Nearly all the compounds of Po from which the hull is built are copies of like elements' compounds, so a missing competing phase is likelier than usual."], "values": {"resistivity_300K_microohm_cm": null}, "structure": {"cell": {"a": 6.304}, "sites": [["Y", "4a", 0, 0, 0], ["Po", "4b", 0.5, 0.5, 0.5]], "relaxed_in": "r²SCAN+rVV10", "starting_structure": "a measured one from the Crystallography Open Database"}, "ground_state": {"method": "r²SCAN+rVV10", "program": "dft", "energy_above_hull_meV_per_atom": 79, "magnetic_order": "none"}, "notes_on_the_results": {"notes": ["No value is given. In r²SCAN it has an imaginary harmonic phonon, of 5.2i meV at q = (1, 0, 0) in the reciprocal axes of the cell that is given. The crystal may distort, or be held by its atoms' own motion, or the functional may be wrong. In that phonon, Y has 68% of the atoms' mean square displacement and Po 32%. Of the mean square motion between Y and its nearest neighbours (Po), 2% is along the bonds and the rest across them. There were 2 runs, in which the phonons' mesh, the k-points and the Fermi surface's mesh stood for supercells of the following widths. At 13, 40 and 99 Å, a calculated phonon was imaginary, at 1.4i meV. At 18, 36 and 116 Å, a calculated phonon was imaginary, at 5.2i meV. For the linear response, the crystal was first relaxed again in r²SCAN, where its volume is 1.5% larger. Spin–orbit coupling is left out, which may matter with Po.", "The remaining notes are on the crystal's structure and ground state.", "The crystal lies 79 meV per atom above another structure of this formula, one built by analogy with a form of YTe, in space group P-6m2."]}, "run_times": {"this_property": ["r²SCAN single point (2 atoms, 5×5×5 k-mesh): 2 s on 4 vCPUs (Intel Xeon).", "r²SCAN relaxation, 2 runs (2 atoms): 14 s (15×15×15 k-mesh, 2 steps) and 18 s (11×11×11 k-mesh, 6 steps) on 4 vCPUs (Intel Xeon).", "r²SCAN DFPT electron–phonon coupling with its ground state, Boltzmann resistivity and Eliashberg equations, stopped early after an imaginary phonon (2 atoms, 9×9×9 k-mesh, 3×3×3 q-mesh): 3.3 min on 16 vCPUs (AMD EPYC).", "r²SCAN DFPT electron–phonon coupling with its ground state, Boltzmann resistivity and Eliashberg equations, stopped early after an imaginary phonon (2 atoms, 8×8×8 k-mesh, 4×4×4 q-mesh): 65 s on 16 vCPUs (Intel Xeon).", "Together these used 73 vCPU-minutes."]}}